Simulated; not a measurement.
{"formula": "Ti2MnPtSb2", "space_group": "R3m", "property": "Mössbauer parameters", "of": {"nucleus": "121Sb"}, "method": {"name": "r²SCAN", "program": "dft", "known_error": "In our tests its isomer shifts missed 16 measured ones by 0.5 mm/s on average, and its quadrupole couplings missed 83 measured ones of various elements, three of them Sb's, by 10% in the median."}, "notes": ["The parameters are for atoms at rest. Velocities are for the γ ray of 37.13 keV. The coupling is eQVzz, for the ground level's tabulated quadrupole moment Q of −543 mb (Stone, IAEA, INDC(NDS)-0833, 2021). A site's number counts its element's sites in the structure's order.", "The hyperfine field rests on the calculated magnetic order, leaves out its orbital and dipolar parts, and isn't given as a value. At Sb in Pd₂MnSb it was 15% too large (Phys. Rev. C 13, OSTI 7362589).", "The isomer shift is against InSb, from the density at the nucleus by a straight line that is fitted to the measured shifts of 16 sites. In our tests that line put InSb itself at +0.47 mm/s, and not at zero. How well it ranks similar crystals hasn't been tested.", "Spin–orbit coupling is left out, which can move the gradients at and beside Pt and Sb. In our tests it moved some heavy elements' by next to nothing, and Bi's in Bi₂Se₃ by over half.", "The gradients are those of the magnetic state, whose order, uneven filling of the orbitals or slight distortion can give a site a gradient or an asymmetry that the structure's symmetry forbids.", "The remaining notes are on the crystal's structure and ground state.", "r²SCAN can give a metal moments that are too large, or that the real one lacks, and can choose the wrong order."], "caution": "The crystal's structure or ground state is in some doubt; see the notes after the results.", "structure": {"cell": {"a": 4.331, "c": 21.316}, "sites": [["Ti", "3a", 0, 0, 0], ["Ti", "3a", 0, 0, 0.4942], ["Mn", "3a", 0, 0, 0.1206], ["Pt", "3a", 0, 0, 0.624], ["Sb", "3a", 0, 0, 0.2416], ["Sb", "3a", 0, 0, 0.751]], "relaxed_in": "r²SCAN", "starting_structure": "a calculated one, made by putting other elements into a structure from the Materials Project or the Crystallography Open Database and relaxing it with the learned potential PET-OMat"}, "values": {"sites": {"Sb1": {"isomer_shift_mm_per_s": 2.33, "quadrupole_coupling_mm_per_s": 4.75, "Vzz_1e21_V_per_m2": -10.8, "asymmetry": 0, "Vzz_axis": "along c (towards a neighbouring Mn)", "contact_hyperfine_field_T": null}, "Sb2": {"isomer_shift_mm_per_s": 2.65, "quadrupole_coupling_mm_per_s": -5.14, "Vzz_1e21_V_per_m2": 11.7, "asymmetry": 0, "Vzz_axis": "along c (towards a neighbouring Pt)", "contact_hyperfine_field_T": null}}, "mean_isomer_shift_mm_per_s": 2.49}, "ground_state": {"method": "r²SCAN", "program": "dft", "energy_above_hull_meV_per_atom": 11, "magnetic_order": "ferrimagnetic", "kind_of_order_is_decided_in_this_method": false}, "notes_on_the_results": {"notes": ["At Sb1 the calculation gives a contact hyperfine field of +1.1 T, counted as positive along the crystal's net spin moment.", "At Sb2 the calculation gives a contact hyperfine field of −0.1 T, counted as positive along the crystal's net spin moment.", "By Löwdin's projections, Sb1's valence shell holds 1.60 s and 3.83 p electrons, of which the p orbital along the axis of Vzz holds 1.32 electrons, and the two across it 1.26 each on average; Sb2's valence shell holds 1.56 s and 3.89 p electrons, of which the p orbital along the axis of Vzz holds 1.25 electrons, and the two across it 1.32 each on average. These counts move charge from anions to cations, so they compare only between sites with like neighbours, and to about 0.03 electron. In our tests an imbalance of under 0.2 electron followed the gradient poorly. In a few test crystals an s electron was worth about −19 mm/s of shift, and a p electron +1.", "The remaining notes are on the crystal's structure and ground state.", "The magnetic order is undecided, since the lowest states are too close to rank with confidence."]}, "run_times": {"this_property": ["r²SCAN single point with electric field gradients, 2 runs (6 atoms, spin-polarised): 65 s (1,728 k-points) and 2.3 min (4,000 k-points) on 16 vCPUs (AMD EPYC).", "r²SCAN single point (6 atoms, 864 k-points, spin-polarised): 2.4 min on 4 vCPUs (AMD EPYC).", "Together these used 64 vCPU-minutes."]}}